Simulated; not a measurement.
{"formula": "AcPuO5", "space_group": "Immm", "property": "effective masses", "method": {"name": "r²SCAN without spin–orbit coupling or phonons, as the bare bands' conductivity masses, averaged over each edge's carriers at 300 K", "program": "The DFT code and BoltzTraP2 26.3.1", "known_error": "We have no test on magnets or on f bands, whose masses depend strongly on the functional."}, "notes": ["A carrier's mass is the harmonic mean over directions.", "The distance to the next band is the least at one k-point, among the states within 0.1 eV of the edge.", "The moments are held in their order, which a real crystal may have lost at 300 K. Another order, even of nearly the same energy, can halve or double a heavy mass.", "In reality an actinide's 5f bands are much changed by spin–orbit coupling and by correlation, which are left out, so the figures for any edge that is made of them are only a rough guide.", "The remaining notes are on the crystal's structure and ground state.", "A partly filled 5f shell has several states in r²SCAN, and a calculation can end in one that is up to 0.1 eV per atom above the lowest, with another gap and another ranking of the magnetic orders.", "r²SCAN puts the filled 5f levels of plutonium too high and the empty ones too low, so the real gap may be much wider than r²SCAN's, as it was by 1.5 to 2 eV in our tests of three dioxides.", "With spin–orbit coupling a gap in r²SCAN is usually too narrow, so it needn't be nearer the real one than the gap without.", "r²SCAN can choose the wrong magnetic order, or give one to a crystal that really has none."], "caution": "Some of these results are doubtful; see the notes after them.", "structure": {"cell": {"a": 4.232, "b": 6.774, "c": 8.724}, "sites": [["Ac", "2a", 0, 0, 0], ["Pu", "2c", 0.5, 0.5, 0], ["O", "2d", 0.5, 0, 0.5], ["O", "4h", 0, 0.2951, 0.5], ["O", "4i", 0, 0, 0.2859]], "relaxed_in": "r²SCAN", "starting_structure": "a guess, made by putting other elements into another crystal's structure, and relaxing or resizing it with learned potentials"}, "values": {"electron_mass_mₑ": 2.9, "electron_masses_by_direction_mₑ": {"along a": 1.4, "along b": 3.4, "along c": 19}, "electron_density_of_states_mass_mₑ": 5.3, "effective_density_of_conduction_states_at_300_K_per_cm3": 3.1e+20, "distance_to_the_next_conduction_band_of_its_spin_eV": 0.19, "hole_mass_mₑ": 2.0, "hole_masses_by_direction_mₑ": {"along c": 0.87, "along a": 4.1, "along b": 8.7}, "hole_density_of_states_mass_mₑ": 2.9, "effective_density_of_valence_states_at_300_K_per_cm3": 1.2e+20, "distance_to_the_next_valence_band_of_its_spin_eV": 0.13}, "ground_state": {"method": "r²SCAN", "program": "dft", "energy_above_hull_meV_per_atom": 41, "magnetic_order": "antiferromagnetic"}, "notes_on_the_results": {"notes": ["The gap of these bands, 1.62 eV, is well under HSE06's, 2.95, so their edges may be other states than the real ones, or have other shapes.", "The magnetic cell is twice as large as the crystal's primitive cell. That folds the bands, so the next band can be the same one, brought from another wavevector.", "The remaining notes are on the crystal's structure and ground state.", "Another structure of this formula, one from Alexandria in space group C2/c, lies 29 meV per atom below the crystal.", "The ground state's moments on plutonium are the spins alone, without the orbital moments that spin–orbit coupling brings. The real moments on plutonium, and their order, may be quite different, or they may vanish."]}, "run_times": {"this_property": ["r²SCAN single point with band energies, 5 runs (14 atoms, 144 k-points, spin-polarised): from 74 s (bands at 259 k-points) to 85 s (bands at 320 k-points) on 16 vCPUs (Intel Xeon), summing to 6.5 min.", "BoltzTraP2, band interpolation and Boltzmann transport (14 atoms, 18 bands, 577 irreducible k-points): 11 s on 4 vCPUs (AMD EPYC).", "Together these used 1.8 vCPU-hours."]}}